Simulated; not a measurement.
{"formula": "RbNiFeF6", "space_group": "P312", "property": "band gap", "method": {"name": "HSE06, without phonons or spin–orbit coupling", "program": "dft", "known_error": "In our tests on 44 magnetic insulators of 3d metals, HSE06 missed the measured gap, mostly an edge of absorption, by 0.7 eV on average, and was usually too wide."}, "notes": ["The least direct gap is taken within one spin.", "HSE06's band edges were sought on its k-mesh, at points where the ground state's bands lie at or near their edges, and where its own levels pointed to a narrower gap. So a place that symmetry doesn't fix is usually taken from those bands, and is only rough.", "Excitations within a partly filled d shell can absorb light far below this gap.", "Coordinates of k are in the reciprocal axes of the conventional cell.", "The remaining notes are on the crystal's structure and ground state.", "r²SCAN+U can choose the wrong magnetic order, or give one to a crystal that really has none."], "caution": "The crystal's structure or ground state is in some doubt; see the notes after the results.", "values": {"band_gap_eV": 4.38, "gap_type": "between opposite spins", "valence_top_at": "near k = (0.66, −0.33, 0.19)", "conduction_bottom_at": "Γ", "least_direct_gap_eV": 4.81, "least_direct_gap_at": "near k = (0, 0, 0.1)", "sizes_of_the_largest_moments_within_atomic_spheres_μB": {"Fe": 4.13, "Ni": 1.76}}, "structure": {"cell": {"a": 5.294, "c": 6.086}, "sites": [["Rb", "1a", 0, 0, 0], ["Ni", "1d", "1/3", "2/3", 0.5], ["Fe", "1f", "2/3", "1/3", 0.5], ["F", "6l", 0.3834, 0.009, 0.6782]], "relaxed_in": "r²SCAN+U (U = 2.4 eV on Ni and 2.5 eV on Fe)", "starting_structure": "a calculated one from the Alexandria database"}, "ground_state": {"method": "r²SCAN+U", "program": "dft", "energy_above_hull_meV_per_atom": 19, "band_gap_eV": 3.43, "magnetic_order": "ferrimagnetic", "kind_of_order_is_decided_in_this_method": false}, "notes_on_the_results": {"notes": ["The valence top is in the majority spin, and the conduction bottom in the other.", "The remaining notes are on the crystal's structure and ground state.", "The magnetic order is undecided, since the lowest states are too close to rank with confidence."]}, "run_times": {"this_property": ["HSE06 single point with band energies (9 atoms, 48 k-points, bands at 5 k-points, spin-polarised): 31 s on 16 vCPUs (AMD EPYC)."]}}